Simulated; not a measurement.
{"formula": "Pr2Pd2In", "space_group": "P4/mbm", "property": "surface energy and work function", "of": {"face": "(1 1 0)", "termination": "half a plane of In, with Pr at 0.82 Å beneath it as cut"}, "method": {"name": "r²SCAN on a slab", "program": "our DFT code", "known_error": "In our r²SCAN tests, work functions were 0.2 eV too low on average and up to 0.7 (37 faces of 16 crystals), and five elements' mean surface energies within 21% of measurement; compounds' are untested."}, "notes": ["The surface stress is rough: in our test on one face of a metal, it went from 0.8 to 1.9 N/m with the mesh and the thickness.", "The cut leaves half of one plane on each side, and a face that ends in a whole plane can have very different values.", "The cut breaks 18.4 Pr–In (3.50 Å), 9.2 Pd–In (3.10 Å) and 9.2 Pr–Pd (2.94 Å) bonds per nm², for the two new faces together.", "The slab is bare and stoichiometric. A learned potential (PET-OMat) chose its cut and starting positions, from which r²SCAN relaxed it. A reconstruction may have been missed, and no other thickness was tried.", "The remaining notes are on the crystal's structure and ground state.", "Pr is calculated as trivalent, with its 4f electrons held in the core, so their moment and levels are left out. Its PAW file is pslibrary's, regenerated with an added f projector that was set by agreement with VASP."], "values": {"surface_energy_J_per_m2": 1.22, "work_function_eV": 3.58, "tensile_surface_stress_averaged_over_directions_N_per_m": 0.8, "outer_atoms_move_out_from_slab_middle_A": {"In": -0.23}}, "structure": {"cell": {"a": 7.858, "c": 3.92}, "sites": [["Pr", "4g", 0.1766, 0.6766, 0], ["Pd", "4h", 0.3738, 0.8738, 0.5], ["In", "2b", 0, 0, 0.5]], "relaxed_in": "r²SCAN", "starting_structure": "a calculated one from the Materials Project", "slab": {"atoms": 30, "thickness_A": 16.7, "surface_cell": {"a": 3.92, "b": 11.11, "gamma": 90.0}}}, "ground_state": {"method": "r²SCAN", "program": "our DFT code", "energy_above_hull_meV_per_atom": 0, "magnetic_order_without_4f_moments": "none"}, "notes_on_the_results": {"notes": ["Another cut of this face gives 1.12 J/m², as the mean of its two sides.", "Another cut of this face gives 1.18 J/m², as the mean of its two sides."]}, "run_times": {"this_property": ["The learned potential PET-OMat, first guess at the structure, which DFT may not use (10 atoms): 9 s on 4 vCPUs (AMD EPYC).", "The learned potential PET-OMat, screening and relaxations of candidate slabs, 3 runs (at most 112 atoms): from 37 s (1 face) to 2.7 min (10 faces) on 16 vCPUs (AMD EPYC), summing to 4.2 min.", "Our DFT code, r²SCAN relaxation in a fixed cell, 6 runs (cell with vacuum): from 44 s (20 atoms, 50 k-points, 4 steps) to 4.0 min (60 atoms, 20 k-points, 5 steps) on 16 vCPUs (AMD EPYC), summing to 9.4 min.", "Our DFT code, r²SCAN single point, 11 runs: from 18 s (10 atoms, 882 k-points) to 4.0 min (60 atoms, 42 k-points, cell with vacuum) on 16 vCPUs (AMD EPYC), summing to 11 min.", "Together these used 6.6 vCPU-hours.", "These runs were for 6 cuts of its faces together."]}}